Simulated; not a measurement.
{"material": "amorphous SiO₂/largely crystalline HfO₂ with an oxide layer of 50% Li and 50% P", "family": "dipole layers between amorphous silica and largely crystalline hafnia", "design": {"dopant": "Li", "codopant": "P", "share": 50}, "added_cations_1e14_per_cm2": {"Li": 3.63, "P": 3.63}, "method": "Learned potentials made this structure. NEP89 quenched the two films, and PET-MAD relaxed them, and then, with every mass set to 25 u, melted the middle of the stack at 5000 K, held it at 3200 K for 4.5 ps, cooled it to 1400 K in 9 ps and then to 100 K, and relaxed it. r²SCAN at 500 eV (PAW, Γ point, dipole correction) then relaxed it for up to 12 steps, towards 0.12 eV/Å. Atoms tagged 0 stayed where the potentials put them, and those tagged 2 moved as one body. The undoped stacks' and crystalline oxides' values were calculated beforehand in the DFT code, with the same PAW files. A threshold shift is the vacuum step of a blank, which is the same stack with a layer of HfO₂, less this stack's. In trials with P alone, no chain of bonds joined the silica to the hafnia in 3 of 16 cells. The shift of such a cell is that of two separate faces with the oxide between them, and not of a bonded gate stack.", "check_against_measurements": "This method missed its check: for six elements, differences between mean shifts were 0.32 V off, where 0.25 was allowed and predicting no change gives 0.44. That supports a large change's direction, and not its size. The other quantities are unchecked. No measured shift was compared for Li. No measured shift was compared for P.", "limits": "There is no silicon channel, gate metal or fixed charge, and the layer was put at the interface by hand. The potentials have no explicit long-range electrostatics. PET-MAD's energies favour large dipoles more than r²SCAN's do, so it probably exaggerates differences between layers. The slab's free faces can set its gap. The melt's height is fixed by an assumed volume for each oxide, which the added thickness mostly repeats.", "note": "This is one small glass. Its step scatters from glass to glass by 0.6 to 1.2 V, depending on the layer, so only the mean of many is a prediction. A state's shares are as the DFT code divides it among the atoms, and another division would give other shares.", "zero_of_the_shifts": "The blank only adds HfO₂ to HfO₂, which should shift nothing, yet its vacuum step lies 0.26 ± 0.05 V from that of the stack with no layer, for an unknown cause. So the zero of these shifts is unsure by about that much, and those from the blank were mostly more negative than the measured ones.", "threshold_shift_of_all_cells_V": {"mean": -0.717, "standard_error": 0.1, "cells": 127, "mean_from_the_stack_with_no_layer": -0.445}, "r2SCAN": {"vacuum_step_hafnia_less_silica_eV": -1.235, "slab_gap_eV": 3.694, "highest_filled_state_shares": {"Si": 0.0, "O": 0.94, "Hf": 0.01, "P": 0.02, "Li": 0.02}, "lowest_empty_state_shares": {"Si": 0.0, "O": 0.39, "Hf": 0.61, "P": 0.0, "Li": 0.0}, "threshold_shift_V": -0.309, "largest_force_left_eV_per_angstrom": 0.087, "dopants": {"Li": {"effective_coordination_number": 3.02, "oxygen_bond_angstrom": 1.908, "share_of_its_oxygens_on_Si": 0.09, "share_of_its_oxygens_on_Hf": 0.55}, "P": {"effective_coordination_number": 3.92, "oxygen_bond_angstrom": 1.541, "share_of_its_oxygens_on_Si": 0.0, "share_of_its_oxygens_on_Hf": 0.75}}, "Si_O_Si_bridges": 48, "oxygens_on_one_Si": 0, "O_O_bonds": 0}, "structure_from_the_learned_potentials": {"cell_angstrom": [10.5, 10.5, 29.0], "elements": "Si O Si Si Si O O O O Si O O Si O O O O O Si O O Si O O Si Si O Si O Si O O O O Si O O Si O Si O O O Si Si O Si Si Si O Si O O O Si O O O O O O O O Si O O O O O Si O O Hf O Hf O O O O O O Hf O O O Hf Hf O Hf O O Hf Hf Hf O O Hf O Hf O O Hf Hf Hf O Hf O O O Hf O O Hf Hf Hf O O O O O O Hf O O Hf O O O O O O O O O O Hf O O Hf Hf O O O O O P O P O O Li Li O P O P Li Li O O O O O O", "tags": "00001001110001000001110011011001110110111000011011000011100110111100100022121212221221212222211121112112212222112212212112211122222111111211111111111111111111111111", "positions_angstrom": [[8.664, 9.329, 6.29], [10.185, 8.838, 6.23], [7.684, 6.596, 6.144], [7.259, 2.282, 8.569], [7.858, 8.844, 11.684], [2.057, 10.131, 6.212], [5.978, 1.662, 7.776], [2.689, 5.506, 11.321], [4.425, 7.379, 11.988], [2.811, 2.39, 9.113], [9.453, 3.037, 5.297], [3.985, 9.291, 7.687], [4.941, 5.082, 6.317], [10.102, 10.415, 9.446], [10.035, 4.465, 7.546], [1.264, 8.725, 8.275], [8.048, 9.364, 7.811], [1.68, 3.224, 8.343], [7.469, 8.053, 8.61], [3.611, 9.746, 12.636], [3.576, 7.299, 9.528], [2.032, 9.935, 12.257], [6.226, 5.941, 5.8], [8.746, 0.332, 5.68], [5.28, 4.359, 9.225], [3.944, 6.372, 10.824], [8.416, 2.32, 7.454], [9.145, 0.761, 10.464], [4.182, 3.186, 9.353], [5.539, 1.998, 6.23], [4.389, 0.881, 5.96], [0.372, 6.185, 12.372], [0.085, 8.004, 10.508], [7.846, 1.403, 9.773], [3.386, 0.126, 7.001], [2.247, 2.05, 10.572], [0.514, 4.904, 10.015], [2.026, 5.938, 6.164], [8.598, 10.276, 11.606], [4.824, 8.953, 11.856], [6.766, 3.717, 9.148], [6.88, 1.986, 5.307], [7.811, 8.13, 5.542], [4.512, 8.522, 8.988], [0.859, 4.606, 8.46], [10.096, 1.887, 11.133], [1.096, 2.128, 11.676], [1.22, 8.806, 6.654], [1.151, 5.06, 11.508], [5.16, 5.354, 10.489], [9.922, 4.499, 5.917], [8.8, 5.603, 5.521], [1.813, 5.718, 7.765], [5.887, 7.891, 8.469], [10.473, 7.735, 12.114], [1.098, 3.629, 12.306], [6.378, 9.032, 12.34], [4.932, 5.23, 7.92], [3.539, 5.602, 5.698], [1.89, 9.839, 10.633], [1.502, 0.935, 12.746], [0.9, 5.006, 5.401], [4.797, 9.451, 10.298], [0.709, 9.249, 9.678], [7.777, 8.176, 10.191], [8.913, 7.938, 12.554], [4.967, 3.49, 6.006], [1.839, 7.519, 5.911], [1.04, 8.762, 12.837], [8.409, 1.913, 5.883], [7.998, 6.759, 7.758], [3.024, 1.074, 8.244], [6.218, 5.236, 22.177], [7.329, 3.486, 21.887], [4.556, 0.019, 19.573], [10.051, 10.484, 21.689], [3.568, 10.425, 17.834], [7.66, 1.737, 23.701], [8.76, 1.694, 19.612], [4.851, 1.734, 23.653], [10.05, 3.479, 21.685], [3.553, 10.483, 23.276], [7.027, 1.549, 13.631], [2.081, 10.483, 21.884], [7.331, 10.488, 21.888], [2.051, 8.664, 18.352], [0.966, 1.733, 22.166], [3.442, 5.01, 19.239], [0.968, 8.733, 22.169], [2.409, 8.734, 23.699], [2.408, 1.736, 23.692], [8.805, 3.484, 23.274], [0.968, 5.232, 22.167], [10.06, 3.498, 19.537], [3.49, 1.722, 19.931], [6.43, 3.475, 18.092], [6.218, 8.738, 22.175], [3.257, 7.108, 17.732], [4.548, 6.745, 19.233], [0.67, 5.26, 20.006], [4.802, 10.486, 21.693], [1.944, 5.319, 17.73], [9.911, 6.837, 19.525], [8.805, 10.486, 23.276], [7.662, 5.235, 23.703], [2.215, 1.735, 18.331], [10.103, 1.734, 23.646], [4.852, 5.235, 23.652], [2.08, 6.983, 21.885], [6.215, 1.737, 22.176], [3.592, 8.618, 19.743], [5.929, 5.257, 19.968], [3.554, 6.983, 23.277], [3.551, 3.483, 23.276], [10.047, 0.07, 19.598], [10.048, 6.982, 21.685], [4.852, 8.733, 23.649], [0.575, 8.604, 20.002], [2.408, 5.233, 23.698], [3.956, 2.802, 17.699], [6.019, 1.61, 19.801], [8.808, 6.984, 23.277], [7.662, 8.74, 23.703], [6.094, 9.079, 20.135], [4.85, 3.414, 19.534], [0.834, 7.009, 18.062], [4.8, 6.984, 21.692], [10.103, 5.232, 23.642], [4.8, 3.484, 21.694], [2.08, 3.485, 21.881], [10.104, 8.729, 23.645], [9.654, 3.148, 15.101], [0.719, 1.824, 20.078], [0.048, 5.046, 16.535], [6.498, 7.597, 18.401], [4.722, 4.123, 16.416], [8.662, 5.048, 19.596], [7.33, 6.987, 21.893], [7.459, 1.742, 18.063], [7.354, 5.543, 18.071], [5.432, 5.718, 17.356], [2.937, 4.819, 16.111], [4.98, 0.786, 15.016], [9.153, 3.159, 17.589], [1.226, 3.474, 18.259], [0.172, 0.07, 16.348], [1.292, 1.191, 16.461], [7.074, 8.921, 18.948], [8.512, 8.916, 19.476], [6.741, 10.149, 18.095], [0.659, 2.014, 14.768], [8.631, 1.51, 14.587], [9.601, 0.254, 17.504], [6.143, 1.714, 14.819], [10.028, 0.279, 15.01], [9.394, 4.057, 16.264], [3.758, 0.068, 16.0], [10.103, 7.057, 16.547], [8.069, 4.859, 16.223], [1.338, 10.498, 18.783], [8.801, 6.899, 17.859], [5.589, 3.206, 14.911], [0.873, 9.197, 16.545], [7.117, 1.596, 16.099]]}, "structure_after_r2SCAN": {"cell_angstrom": [10.5, 10.5, 29.0], "elements": "Si O Si Si Si O O O O Si O O Si O O O O O Si O O Si O O Si Si O Si O Si O O O O Si O O Si O Si O O O Si Si O Si Si Si O Si O O O Si O O O O O O O O Si O O O O O Si O O Hf O Hf O O O O O O Hf O O O Hf Hf O Hf O O Hf Hf Hf O O Hf O Hf O O Hf Hf Hf O Hf O O O Hf O O Hf Hf Hf O O O O O O Hf O O Hf O O O O O O O O O O Hf O O Hf Hf O O O O O P O P O O Li Li O P O P Li Li O O O O O O", "tags": "00001001110001000001110011011001110110111000011011000011100110111100100022121212221221212222211121112112212222112212212112211122222111111211111111111111111111111111", "positions_angstrom": [[8.664, 9.329, 6.29], [10.185, 8.838, 6.23], [7.684, 6.596, 6.144], [7.259, 2.282, 8.569], [7.868, 8.829, 11.678], [2.057, 10.131, 6.212], [5.978, 1.662, 7.776], [2.681, 5.497, 11.293], [4.399, 7.383, 11.982], [2.807, 2.386, 9.122], [9.453, 3.037, 5.297], [3.985, 9.291, 7.687], [4.941, 5.082, 6.317], [10.102, 10.42, 9.423], [10.035, 4.465, 7.546], [1.264, 8.725, 8.275], [8.048, 9.364, 7.811], [1.68, 3.224, 8.343], [7.469, 8.053, 8.61], [3.614, 9.755, 12.614], [3.571, 7.302, 9.522], [2.038, 9.925, 12.239], [6.226, 5.941, 5.8], [8.746, 0.332, 5.68], [5.276, 4.358, 9.227], [3.936, 6.372, 10.816], [8.416, 2.32, 7.454], [9.15, 0.757, 10.452], [4.177, 3.185, 9.354], [5.539, 1.998, 6.23], [4.389, 0.881, 5.96], [0.372, 6.178, 12.367], [0.086, 8.006, 10.503], [7.846, 1.403, 9.773], [3.386, 0.126, 7.001], [2.246, 2.037, 10.582], [0.498, 4.905, 10.008], [2.026, 5.938, 6.164], [8.623, 10.253, 11.586], [4.828, 8.949, 11.85], [6.763, 3.716, 9.142], [6.88, 1.986, 5.307], [7.811, 8.13, 5.542], [4.512, 8.522, 8.988], [0.859, 4.606, 8.46], [10.098, 1.88, 11.129], [1.093, 2.126, 11.686], [1.22, 8.806, 6.654], [1.146, 5.055, 11.497], [5.156, 5.358, 10.485], [9.922, 4.499, 5.917], [8.8, 5.603, 5.521], [1.813, 5.718, 7.765], [5.887, 7.891, 8.469], [10.478, 7.728, 12.106], [1.1, 3.631, 12.294], [6.385, 8.989, 12.325], [4.932, 5.23, 7.92], [3.539, 5.602, 5.698], [1.884, 9.85, 10.619], [1.479, 0.914, 12.755], [0.9, 5.006, 5.401], [4.804, 9.451, 10.293], [0.703, 9.252, 9.672], [7.787, 8.163, 10.185], [8.922, 7.927, 12.55], [4.967, 3.49, 6.006], [1.839, 7.519, 5.911], [1.067, 8.739, 12.816], [8.409, 1.913, 5.883], [7.998, 6.759, 7.758], [3.024, 1.074, 8.244], [6.231, 4.672, 22.192], [7.342, 2.922, 21.901], [4.566, -0.534, 19.598], [10.064, 9.92, 21.704], [3.621, 9.89, 17.838], [7.673, 1.173, 23.715], [8.785, 1.124, 19.608], [4.864, 1.169, 23.667], [10.063, 2.915, 21.699], [3.566, 9.919, 23.29], [7.074, 1.069, 13.626], [2.094, 9.918, 21.898], [7.344, 9.924, 21.902], [2.066, 8.098, 18.353], [0.979, 1.169, 22.18], [3.465, 4.445, 19.257], [0.981, 8.169, 22.183], [2.422, 8.17, 23.713], [2.422, 1.172, 23.706], [8.819, 2.919, 23.288], [0.981, 4.668, 22.182], [10.087, 2.933, 19.55], [3.51, 1.167, 19.953], [6.454, 2.917, 18.098], [6.232, 8.173, 22.19], [3.264, 6.531, 17.75], [4.568, 6.175, 19.239], [0.688, 4.703, 20.02], [4.815, 9.922, 21.707], [1.962, 4.761, 17.736], [9.934, 6.281, 19.534], [8.818, 9.922, 23.29], [7.675, 4.67, 23.717], [2.249, 1.18, 18.338], [10.116, 1.17, 23.66], [4.865, 4.671, 23.666], [2.093, 6.419, 21.899], [6.228, 1.172, 22.191], [3.627, 8.059, 19.734], [5.95, 4.687, 19.987], [3.567, 6.418, 23.291], [3.564, 2.919, 23.29], [10.08, -0.491, 19.605], [10.062, 6.418, 21.7], [4.865, 8.169, 23.663], [0.608, 8.03, 20.01], [2.422, 4.669, 23.712], [3.984, 2.253, 17.716], [6.041, 1.04, 19.793], [8.821, 6.42, 23.291], [7.675, 8.176, 23.717], [6.135, 8.558, 20.146], [4.867, 2.857, 19.546], [0.838, 6.454, 18.054], [4.814, 6.42, 21.707], [10.117, 4.667, 23.656], [4.814, 2.92, 21.708], [2.094, 2.921, 21.895], [10.117, 8.165, 23.659], [9.687, 2.593, 15.1], [0.738, 1.26, 20.092], [0.065, 4.471, 16.561], [6.522, 7.028, 18.448], [4.744, 3.573, 16.429], [8.683, 4.474, 19.606], [7.343, 6.423, 21.907], [7.478, 1.18, 18.07], [7.376, 4.968, 18.091], [5.442, 5.155, 17.388], [2.965, 4.26, 16.126], [5.035, 0.273, 14.984], [9.178, 2.583, 17.592], [1.26, 2.918, 18.293], [0.223, -0.479, 16.36], [1.301, 0.668, 16.486], [7.107, 8.358, 18.965], [8.54, 8.339, 19.509], [6.814, 9.566, 18.076], [0.677, 1.432, 14.77], [8.664, 0.949, 14.586], [9.651, -0.33, 17.515], [6.188, 1.219, 14.812], [10.08, -0.278, 15.02], [9.412, 3.482, 16.274], [3.972, -0.607, 16.03], [10.091, 6.406, 16.57], [8.092, 4.288, 16.234], [1.384, 9.936, 18.822], [8.812, 6.329, 17.88], [5.624, 2.695, 14.907], [0.957, 8.668, 16.551], [7.152, 1.075, 16.094]]}, "run_times": ["melt and quench of 2 cells with the learned potential PET-MAD, 64 runs (164 atoms): 2,331 to 5,961 s each on 4 vCPUs (AMD EPYC, Intel Xeon).", "r²SCAN relaxation, 128 runs (164 atoms): 110 to 1,378 s each on 16 vCPUs (AMD EPYC, Intel Xeon).", "HSE06 single point, 4 runs (164 atoms): 411 to 694 s each on 16 vCPUs (AMD EPYC, Intel Xeon)."]}